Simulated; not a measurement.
{"formula": "NbS2Cl2", "space_group": "C2/m", "property": "relaxed structure and ground state", "method": {"name": "vdW-DF2", "program": "VASP 6.6.1", "in_general": "The crystal is relaxed with density functional theory in VASP, a plane-wave PAW code, using vdW-DF2, a nonlocal van der Waals functional, with spin. DFT starts from a learned potential's guess (PET-MAD or PET-OMat) where that lies near the starting structure, and from the starting structure too where the guess goes far. A few collinear magnetic orders are tried wherever a moment survives, and the relaxation keeps the starting symmetry unless such an order lowers it. All this is at 0 K, for perfectly ordered crystals, without zero-point energy, spin–orbit coupling or a Hubbard U. VASP gives the energies, forces and stresses, and our own optimiser moves the atoms and the cell, with the stress corrected for the finite cutoff."}, "values": {"volume_Å3_per_atom": 23.79, "density_g_per_cm3": 3.18, "formation_energy_eV_per_atom": -1.178, "band_gap_eV": 1.35, "least_direct_gap_eV": 1.35, "magnetic_order": "none"}, "structure": {"cell": {"a": 6.468, "b": 11.459, "c": 6.902, "beta": 111.55}, "sites": [["Nb", "4g", 0, 0.1287, 0], ["S", "4i", 0.1527, 0, 0.3244], ["S", "4i", 0.3434, 0, 0.1421], ["Cl", "8j", 0.2207, 0.207, 0.7703]], "relaxed_in": "vdW-DF2", "starting_structure": "a measured one from the Crystallography Open Database", "before_relaxation": {"space_group": "C2/m", "cell": {"a": 6.278, "b": 11.091, "c": 6.693, "beta": 111.06}, "sites": [["Nb", "4g", 0, 0.1295, 0], ["S", "4i", 0.1468, 0, 0.3242], ["S", "4i", 0.3441, 0, 0.1477], ["Cl", "8j", 0.2214, 0.2077, 0.7653]]}}, "measured": ["Measured at an unlisted temperature: a = 6.278 Å, b = 11.091 Å, c = 6.693 Å and β = 111.06° (Rijnsdorp et al., Journal of Solid State Chemistry 30, 365, 1979; COD 1522781). The relaxed volume is 9.4% larger. In the measured cell, the relaxed fractional coordinates put every atom within 0.04 Å of its measured place."], "notes_on_the_results": {"notes": ["Relaxed NbS₂Cl₂: space group C2/m, 10 atoms in the primitive cell, 23.79 Å³ per atom, 3.18 g/cm³", "Neighbours: Nb has 4 S (2 at 2.54 and 2 at 2.56 Å), 4 Cl (2 at 2.65 and 2 at 2.69 Å) and 1 Nb at 2.95 Å. S1 has 1 S at 2.06 Å and 2 Nb at 2.56 Å. S2 has 1 S at 2.06 Å and 2 Nb at 2.54 Å. Cl has 2 Nb at 2.65 and 2.69 Å (106° apart).", "The strongest bonds, judged by their lengths, form layers, and the shortest contact between those is S–S at 3.65 Å.", "Formation energy: −1.178 eV per atom, from bcc Nb (space group Im-3m), orthorhombic S₈ (space group Fddd) and Cl₂ molecules.", "Magnetism: no moments survive from a start with parallel spins.", "Band gap (vdW-DF2): 1.35 eV, direct, at the zone-boundary point k = (0, 1, 0.5). Here k is in the reciprocal axes of the conventional cell."]}, "run_times": {"this_calculation": ["VASP, vdW-DF2 single point (10 atoms, 3×3×3 k-mesh, spin-polarised, light settings): 64 s on 16 vCPUs (AMD EPYC).", "The learned potential PET-OMat, finite-difference Hessian to precondition DFT's relaxation, 2 runs (10 atoms): 8 to 9 s each on 4 vCPUs (Intel Xeon).", "VASP, vdW-DF2 relaxation, 2 runs (10 atoms): 4.5 min (3×3×3 k-mesh, 6 steps) and 5.7 min (100 k-points, 3 steps) on 16 vCPUs (AMD EPYC).", "VASP, vdW-DF2 single point with band energies (10 atoms, 36 k-points, bands at 171 k-points): 2.5 min on 16 vCPUs (Intel Xeon).", "Together these used 3.7 vCPU-hours."]}}